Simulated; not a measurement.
{"formula": "Al4Sb3As", "space_group": "P-43m", "property": "a dopant's or impurity's charge states, levels and formation energy", "of": {"defect": "interstitial Zn"}, "series": ["Guests between the atoms in Al4Sb3As (P-43m)", "Zn between the atoms in different crystals"], "results": {"r²SCAN+rVV10": {"method": {"name": "r²SCAN+rVV10 supercell at one k-point, searched from several starting structures in PBEsol, corrected for its size, and set against HSE06's band edges, with the energies of the states that are stable or nearly so from a larger supercell of 96 atoms at four k-points", "program": "VASP 6.6.1 for the supercells and the alignment of the band edges, and our DFT code for the host's permittivities, gap in HSE06 and competing phases, with our own scripts for the search, the relaxations and the size correction", "known_error": "As it's run here, against 10 measured levels of interstitials (all in Si or Ge), this method was 0.08 eV off on average, or 7% of the gap (18% at worst), where guessing mid-gap is 27% off. Any that it didn't find in the gap (2) count as at its edge. That passed our mark. The tests of the method as it's run here weren't blind: the calculation, and our rules for which values count, were refined after results on those cases had been seen, though nothing was fitted to them. Formation energies were checked only for 8 interstitial 3d metals in Si, and were 0.43 eV (16%) from measured ones on average, and mostly too low.", "formation_energies": "They are VASP's, all lowered by 0.01 eV, which is our DFT code's difference from it on single points at a charge of +1, each with its own elements. That is because VASP's PAW files here are lighter."}, "values": {"host_band_gap_in_HSE06_eV": 1.42, "stable_charges": [2, 1, 0], "further_charges_may_be_stable": true, "transition_levels": [{"charges": "+2/+1", "above_valence_band_eV": 0.24, "below_conduction_band_eV": 1.19}, {"charges": "+1/0", "above_valence_band_eV": 0.77, "below_conduction_band_eV": 0.66}], "formation_energy_with_fermi_level_at_valence_band_top_eV": {"+2": 0.54, "+1": 0.78, "0": 1.54}, "formation_energy_with_fermi_level_in_mid_gap_eV": 1.49, "growth_for_these_energies": {"favours_the_defect": "most", "chemical_potentials_from_elements_at_0_K_eV": {"Zn": 0.0}, "in_equilibrium_with": ["elemental Zn"]}, "unpaired_electrons": {"+2": 0, "+1": 1, "0": 0}, "capture_of_a_carrier": {"check_of_the_relaxation_energy": {"method": "r²SCAN+rVV10 in VASP, on its own structures, corrected for each cell's size", "in_the_first_supercell_at_one_k_point_eV": 0.05, "in_96_atoms_with_four_k_points_eV": 0.05}, "charge_before": 0, "captures": "hole", "zero_phonon_line_eV": 0.77, "relaxation_energy_eV": 0.05, "mean_phonon_energy_meV": null, "huang_rhys_factor": null, "classical_barrier_to_nonradiative_capture_eV": null, "emission_peak_if_radiative_eV": 0.72, "emission_width_at_300_K_eV": 0.12}}, "bader_charges": {"method": "Bader's partition of r²SCAN+rVV10's density in our DFT code, on VASP's structures and spins, in units of e. They are usually much smaller than formal charges.", "by_the_cell's_charge": {"+2": {"guest": 0.46, "nearest_neighbours": [{"element": "Al", "count": 4, "mean_charge": 1.89, "in_the_perfect_crystal": 1.91}, {"element": "Sb", "count": 6, "mean_charge": -1.74, "in_the_perfect_crystal": -1.87}]}, "+1": {"guest": 0.22, "nearest_neighbours": [{"element": "Al", "count": 4, "mean_charge": 1.85, "in_the_perfect_crystal": 1.91}, {"element": "Sb", "count": 6, "mean_charge": -1.77, "in_the_perfect_crystal": -1.87}]}, "0": {"guest": -0.02, "nearest_neighbours": [{"element": "Al", "count": 4, "mean_charge": 1.81, "in_the_perfect_crystal": 1.91}, {"element": "Sb", "count": 6, "mean_charge": -1.79, "in_the_perfect_crystal": -1.87}]}}}, "second_code": {"method": "Our DFT code repeated the stable states in r²SCAN+rVV10 as single points on VASP's structures and spins, with its own PAW files and its own energies of the elements. It then searched each for a lower electronic state, with the spin free and the atoms held. The structures, the band edges, any change in a larger supercell and any hydrogen-like estimate are taken from the first calculation, so those aren't checked.", "levels_above_valence_band": {"(+2/+1)": {"VASP_eV": 0.24, "dft_eV": 0.26, "difference_as_percent_of_the_gap": 1.2}, "(+1/0)": {"VASP_eV": 0.77, "dft_eV": 0.79, "difference_as_percent_of_the_gap": 1.3}}, "formation_energy_from_the_elements_in_mid_gap": {"VASP_eV": 1.5, "dft_eV": 1.49, "difference_as_percent": -0.7}, "search_by_charge": {"+2": "It found no state more than 0.05 eV lower.", "+1": "It found no state more than 0.05 eV lower.", "0": "It found no state more than 0.05 eV lower."}}, "g0w0": {"method": "Our DFT code ran G₀W₀ from r²SCAN, without spin–orbit coupling, on the host's own cell, with a k-mesh of 4×4×4, and on the defect's closed shells, with the supercell's 48 sites and one k-point. A closed shell's quasiparticle gives the level with the atoms held, and our own code corrects that for the cell's size, taking its charge as a point. VASP's energy of the relaxation that follows is added where an electron leaves, and subtracted where one arrives. A level that takes several electrons at once is the mean of its steps. These levels weren't converged in the cell's size or checked against measurements, and a d or f level can depend strongly on the functional from which G₀W₀ starts.", "host's_gap_eV": 1.66, "levels": {"(+2/+1)": {"r²SCAN+rVV10's_level_as_percent_of_HSE06's_gap": 17, "G₀W₀'s_level_above_its_valence_band_eV": 0.33, "as_percent_of_its_gap": 20, "steps": [{"from_charge": 2, "to_charge": 1, "G₀W₀'s_level_with_the_atoms_held_eV": 0.4, "r²SCAN+rVV10's_relaxation_energy_eV": 0.04, "change_in_a_larger_supercell_eV": -0.02}]}, "(+1/0)": {"r²SCAN+rVV10's_level_as_percent_of_HSE06's_gap": 54, "G₀W₀'s_level_above_its_valence_band_eV": 0.87, "as_percent_of_its_gap": 52, "steps": [{"from_charge": 0, "to_charge": 1, "G₀W₀'s_level_with_the_atoms_held_eV": 0.82, "r²SCAN+rVV10's_relaxation_energy_eV": 0.05, "change_in_a_larger_supercell_eV": -0.01}]}}}}, "HSE06": {"method": {"name": "HSE06 supercell at one k-point, with the atoms relaxed from where r²SCAN+rVV10 left them after a search in PBEsol, and corrected for its size, with r²SCAN+rVV10's changes of energy in a larger supercell of 96 atoms at four k-points", "program": "Our DFT code, after the semilocal runs in VASP 6.6.1, with our own scripts for the search, the relaxations and the size correction", "known_error": "As it's run here, against 9 measured levels of interstitials (all in Si or Ge), this method was 0.13 eV off on average, or 12% of the gap (28% at worst), where guessing mid-gap is 26% off. Any that it didn't find in the gap (2) count as at its edge. That missed our pass mark, since it lacked over a fifth of the levels. It gave no value for 1 more. The tests of the method as it's run here weren't blind: the calculation, and our rules for which values count, were refined after results on those cases had been seen, though nothing was fitted to them."}, "values": {"host_band_gap_eV": 1.42, "stable_charges": [2, 1, 0], "further_charges_may_be_stable": true, "transition_levels": [{"charges": "+2/+1", "above_valence_band_eV": 0.2, "below_conduction_band_eV": 1.22}, {"charges": "+1/0", "above_valence_band_eV": 0.74, "below_conduction_band_eV": 0.69}], "capture_of_a_carrier": {"check_of_the_relaxation_energy": {"method": "r²SCAN+rVV10 in VASP, on its own structures, corrected for each cell's size", "in_the_first_supercell_at_one_k_point_eV": 0.05, "in_96_atoms_with_four_k_points_eV": 0.05}, "charge_before": 0, "captures": "hole", "zero_phonon_line_eV": 0.74, "relaxation_energy_eV": 0.05, "mean_phonon_energy_meV": null, "huang_rhys_factor": null, "classical_barrier_to_nonradiative_capture_eV": null, "emission_peak_if_radiative_eV": 0.68, "emission_width_at_300_K_eV": 0.12}}}, "DD-RSH-CAM": {"method": {"name": "DD-RSH-CAM supercell at one k-point, with the atoms relaxed from where r²SCAN+rVV10 left them after a search in PBEsol, and corrected for its size, with r²SCAN+rVV10's changes of energy in a larger supercell of 96 atoms at four k-points", "program": "Our DFT code, after the semilocal runs in VASP 6.6.1, with our own scripts for the search, the relaxations and the size correction", "known_error": "As it's run here, against 9 measured levels of interstitials (all in Si or Ge), this method was 0.23 eV off on average, or 20% of the gap (54% at worst), and mostly too high, where guessing mid-gap is 26% off. Any that it didn't find in the gap (2) count as at its edge. That missed our pass mark, since it lacked over a fifth of the levels. It gave no value for 1 more. The tests of the method as it's run here weren't blind: the calculation, and our rules for which values count, were refined after results on those cases had been seen, though nothing was fitted to them."}, "values": {"host_band_gap_eV": 1.47, "stable_charges": [2, 1, 0], "further_charges_may_be_stable": true, "transition_levels": [{"charges": "+2/+1", "above_valence_band_eV": 0.3, "below_conduction_band_eV": 1.17}, {"charges": "+1/0", "above_valence_band_eV": 0.81, "below_conduction_band_eV": 0.66}], "capture_of_a_carrier": {"check_of_the_relaxation_energy": {"method": "r²SCAN+rVV10 in VASP, on its own structures, corrected for each cell's size", "in_the_first_supercell_at_one_k_point_eV": 0.05, "in_96_atoms_with_four_k_points_eV": 0.05}, "charge_before": 0, "captures": "hole", "zero_phonon_line_eV": 0.81, "relaxation_energy_eV": 0.05, "mean_phonon_energy_meV": null, "huang_rhys_factor": null, "classical_barrier_to_nonradiative_capture_eV": null, "emission_peak_if_radiative_eV": 0.76, "emission_width_at_300_K_eV": 0.12}}}}, "agreement": "The functionals r²SCAN+rVV10, HSE06 and DD-RSH-CAM agree that this defect can turn positive (a donor level), and that it is stable at a charge of +2, +1 and 0. A level counts here however deep it is, and needn't dope the crystal. Further charges may be stable in each. Of the levels that can be compared, (+2/+1) differs most: r²SCAN+rVV10, HSE06 and DD-RSH-CAM put it 17%, 14% and 20% of the way up their gaps, and differ by 6% of the gap. These results aren't independent: the hybrids start from r²SCAN+rVV10's structures and spins, or from each other's, and try no other charge, and r²SCAN+rVV10 takes HSE06's band edges.", "formation_energy_from_the_elements_in_mid_gap": {"about": "The guest comes from its element at 0 K, and any atom that it replaces returns to its own, so no compound limits their chemical potentials. The Fermi level is in the middle of HSE06's gap, and each method has its own lowest charge there. The elements have r²SCAN's structures and magnetic orders in each method, but for weak moments and moves worth under 0.05 eV, and any change that r²SCAN found in a larger supercell is added in each. Unless it's noted otherwise, the r²SCAN and rev-vdW-DF2 values are VASP's, shifted by our DFT code's difference from it on single points in r²SCAN. The HSE06 value comes from the same code and supercells as its levels, with no dispersion forces. The rev-vdW-DF2 value comes from single points in VASP on r²SCAN's structures and spins, at each charge within 0.5 eV of the lowest in r²SCAN. HSE06's and rev-vdW-DF2's formation energies haven't been checked against measurements. The charge in mid-gap is +1 in r²SCAN+rVV10, +1 in HSE06, 0 in rev-vdW-DF2.", "r²SCAN+rVV10": {"program": "VASP, shifted towards our DFT code", "charge": 1, "energy_eV": 1.49}, "HSE06": {"program": "our DFT code", "charge": 1, "energy_eV": 1.49, "by_charge_with_fermi_level_at_valence_band_top_eV": {"+2": 0.58, "+1": 0.78, "0": 1.51}}, "rev-vdW-DF2": {"program": "VASP, shifted towards our DFT code", "charge": 0, "energy_eV": 1.26}, "agreement": {"on_the_sign": "they agree", "spread_eV": 0.23, "spread_as_percent_of_the_mean_size": 16}}, "explaining_quantities": {"about": "These are for the first supercell, and the charges that came out stable, except those whose energy is only an estimate. Each functional relaxes from the last one's structure, and stops once it's predicted to gain under 8 meV more (16 in r²SCAN, after its first step), so distances may be a few hundredths of an Å off its own minimum, or still the last one's. One k-point can split bonds that should be equal, by as much as 6% for a soft centre in a narrow gap, and so a splitting of that size doesn't show a real distortion. A guest's move off its site may be false too. Orbitals are Kohn–Sham ones at the supercell's one k-point, which misses the band edges, and count from that functional's own valence-band top with no correction for the cell's charge, so they aren't transition levels. The nearest atoms needn't all be bonded.", "host_band_edges_on_r²SCAN+rVV10's_structure_with_the_mean_potentials_aligned": {"r²SCAN+rVV10": {"valence_band_top_eV": 0.0, "conduction_band_bottom_eV": 1.13}, "HSE06": {"valence_band_top_eV": -0.26, "conduction_band_bottom_eV": 1.17}}, "host_static_permittivity_in_r²SCAN_principal_values": [11.3, 11.3, 11.3], "r²SCAN+rVV10": {"moments_and_shares": "within VASP's atomic spheres", "by_charge": {"+2": {"no_atom_moved_in_this_functional": true, "nearest_atoms_Å": {"Al": [2.8, 2.8, 2.84, 2.84], "Sb": [2.98, 3.0, 3.01, 3.02, 3.02, 3.02]}, "largest_move_of_a_host_atom_Å": 0.11, "the_cell's_moment_μB": 0, "highest_filled_orbital": {"eV": -0.57, "percent_on_the_guest": 0}, "lowest_empty_orbital": {"eV": 0.37, "percent_on_the_guest": 37}}, "+1": {"no_atom_moved_in_this_functional": true, "nearest_atoms_Å": {"Al": [2.81, 2.81, 2.84, 2.84], "Sb": [3.0, 3.01, 3.01, 3.02, 3.02, 3.02]}, "largest_move_of_a_host_atom_Å": 0.11, "the_cell's_moment_μB": 1, "moment_on_the_guest_μB": 0.2, "highest_filled_orbital": {"eV": 0.36, "percent_on_the_guest": 37}, "lowest_empty_orbital": {"eV": 0.65, "percent_on_the_guest": 38}}, "0": {"no_atom_moved_in_this_functional": true, "nearest_atoms_Å": {"Al": [2.82, 2.82, 2.82, 2.83], "Sb": [3.0, 3.0, 3.01, 3.01, 3.01, 3.04]}, "largest_move_of_a_host_atom_Å": 0.12, "the_cell's_moment_μB": 0, "highest_filled_orbital": {"eV": 0.62, "percent_on_the_guest": 37}, "lowest_empty_orbital": {"eV": 1.61, "percent_on_the_guest": 1}}}}, "HSE06": {"moments_and_shares": "Hirshfeld's and Voronoi's, in our DFT code", "by_charge": {"+2": {"no_atom_moved_in_this_functional": true, "nearest_atoms_Å": {"Al": [2.79, 2.79, 2.84, 2.84], "Sb": [2.98, 3.0, 3.01, 3.01, 3.02, 3.02]}, "largest_move_of_a_host_atom_Å": 0.11, "the_cell's_moment_μB": 0, "highest_filled_orbital": {"eV": -0.6, "percent_on_the_guest": 0}, "lowest_empty_orbital": {"eV": 0.71, "percent_on_the_guest": 23}}, "+1": {"no_atom_moved_in_this_functional": true, "nearest_atoms_Å": {"Al": [2.8, 2.81, 2.83, 2.83], "Sb": [3.0, 3.01, 3.01, 3.02, 3.02, 3.02]}, "largest_move_of_a_host_atom_Å": 0.11, "the_cell's_moment_μB": 1, "moment_on_the_guest_μB": 0.24, "highest_filled_orbital": {"eV": 0.46, "percent_on_the_guest": 23}, "lowest_empty_orbital": {"eV": 0.99, "percent_on_the_guest": 23}}, "0": {"no_atom_moved_in_this_functional": true, "nearest_atoms_Å": {"Al": [2.81, 2.82, 2.82, 2.82], "Sb": [3.0, 3.0, 3.01, 3.01, 3.01, 3.04]}, "largest_move_of_a_host_atom_Å": 0.12, "the_cell's_moment_μB": 0, "highest_filled_orbital": {"eV": 0.73, "percent_on_the_guest": 23}, "lowest_empty_orbital": {"eV": 1.94, "percent_on_the_guest": 1}}}}, "DD-RSH-CAM": {"moments_and_shares": "Hirshfeld's and Voronoi's, in our DFT code", "by_charge": {"+2": {"nearest_atoms_Å": {"Al": [2.81, 2.81, 2.85, 2.85], "Sb": [2.99, 3.01, 3.02, 3.02, 3.03, 3.03]}, "largest_move_of_a_host_atom_Å": 0.12, "the_cell's_moment_μB": 0, "highest_filled_orbital": {"eV": -0.6, "percent_on_the_guest": 0}, "lowest_empty_orbital": {"eV": 0.86, "percent_on_the_guest": 22}}, "+1": {"nearest_atoms_Å": {"Al": [2.82, 2.82, 2.84, 2.85], "Sb": [3.01, 3.02, 3.02, 3.02, 3.02, 3.02]}, "largest_move_of_a_host_atom_Å": 0.13, "the_cell's_moment_μB": 1, "moment_on_the_guest_μB": 0.23, "highest_filled_orbital": {"eV": 0.5, "percent_on_the_guest": 22}, "lowest_empty_orbital": {"eV": 1.12, "percent_on_the_guest": 22}}, "0": {"nearest_atoms_Å": {"Al": [2.83, 2.84, 2.84, 2.84], "Sb": [3.01, 3.01, 3.01, 3.01, 3.01, 3.04]}, "largest_move_of_a_host_atom_Å": 0.13, "the_cell's_moment_μB": 0, "highest_filled_orbital": {"eV": 0.75, "percent_on_the_guest": 22}, "lowest_empty_orbital": {"eV": 1.98, "percent_on_the_guest": 1}}}}}, "structure": {"host": {"relaxed_in": "r²SCAN+rVV10", "relaxed_by": "our DFT code", "cell": {"a": 6.035}, "sites": [["Al", "4e", 0.2401, 0.2401, 0.2401], ["Sb", "3c", 0, 0.5, 0.5], ["As", "1a", 0, 0, 0]], "starting_structure": "an ordered model of a disordered alloy, made by putting other elements into a structure from the Materials Project or the Crystallography Open Database and relaxing it with the learned potential PET-OMat"}, "defect_in_r²SCAN+rVV10": {"supercell_vectors_Å": [[-6.035, -6.035, 6.035], [-6.035, 6.035, 6.035], [-6.035, 0.0, -12.07]], "the_16_nearest_atoms_from_the_guest_by_charge_Å": {"+2": [["Al", -1.63, 1.59, 1.62], ["Al", 1.63, 1.59, -1.63], ["Al", -1.64, -1.65, -1.64], ["Al", 1.65, -1.65, 1.62], ["Sb", 0.0, 2.98, 0.0], ["Sb", 0.02, -0.02, 3.0], ["Sb", -0.01, -0.02, -3.01], ["Sb", 0.0, -3.02, 0.0], ["Sb", -3.02, -0.02, -0.01], ["Sb", 3.02, -0.02, -0.01], ["Al", 1.6, 4.42, 1.59], ["Al", -1.59, 4.42, -1.6], ["Al", 1.61, 1.58, 4.45], ["Al", 4.47, 1.57, 1.59], ["Al", -4.46, 1.58, -1.6], ["Al", -1.6, 1.57, -4.47]], "+1": [["Al", -1.63, 1.61, 1.62], ["Al", 1.63, 1.61, -1.63], ["Al", 1.64, -1.65, 1.63], ["Al", -1.63, -1.64, -1.64], ["Sb", 0.0, 3.0, -0.01], ["Sb", 0.02, 0.0, 3.01], ["Sb", -3.01, -0.01, -0.02], ["Sb", 3.02, -0.01, 0.0], ["Sb", -0.01, 0.0, -3.02], ["Sb", 0.0, -3.02, -0.01], ["Al", -1.57, -1.57, 4.46], ["Al", 1.59, 4.45, 1.58], ["Al", -1.59, 4.45, -1.59], ["Al", 1.57, -1.57, -4.47], ["Al", 1.6, 1.58, 4.46], ["Al", -4.47, -1.58, 1.56]], "0": [["Al", -1.63, -1.62, -1.63], ["Al", 1.63, -1.62, 1.64], ["Al", 1.63, 1.64, -1.62], ["Al", -1.63, 1.64, 1.63], ["Sb", -3.0, 0.03, -0.02], ["Sb", 3.0, 0.02, 0.02], ["Sb", 0.0, -3.01, 0.0], ["Sb", -0.02, 0.03, -3.01], ["Sb", 0.02, 0.03, 3.01], ["Sb", 0.0, 3.04, 0.0], ["Al", 1.56, -1.53, -4.45], ["Al", -1.56, -1.53, 4.45], ["Al", -4.46, -1.53, 1.55], ["Al", 4.46, -1.54, -1.54], ["Al", 1.58, -4.45, -1.57], ["Al", -1.57, -4.45, 1.57]]}}}, "notes": {"on all the methods": ["Charges from +2 to 0 were calculated, in a supercell of 48 atoms whose images lie 10.5 Å apart. There, at one mean-value k-point, away from Γ, VASP relaxed 87 defect structures with PBEsol, and then, with r²SCAN+rVV10, the best at each charge that the defect held. A relaxation stops, often at its first step in the second functional, once it is predicted to gain under 4 meV more in the first or 8 meV in the second (16 after its first step), and that gain is counted. One that runs out of steps may have up to 50 meV left. The size correction (after Kumagai and Oba) uses a static permittivity of 11.3. Of the structures in PBEsol, 72 began from random places, at charges of +2, +1 and 0. An earlier best structure at each such charge was also relaxed further in PBEsol, towards a tolerance of 0.2 meV. Where PBEsol left other forms near the best there, the lowest few were relaxed in r²SCAN+rVV10 too. That stage found no clearly lower state that is counted.", "No run was made at a negative charge, since the search stops where PBEsol shows no level of the defect's own for more electrons, so such a state isn't ruled out. That near the valence-band top, and at so high a charge, (+2/+1) may not lie in the gap at all, given the error of the correction for the cell's size.", "Only its likeliest places and some random ones were calculated, so a lower one may have been missed.", "A guest that takes a host atom's site, and leaves that atom between the others, can count as this defect too, but the search often misses such forms. The values aren't compared with those of the two as separate defects, which may cost less.", "Only the nearest neighbours are listed, so longer bonds may be left out.", "Every value leaves out spin–orbit coupling, which in r²SCAN+rVV10 narrows the host's gap by 0.18 eV (16%).", "The host was relaxed with its symmetry kept. On a coarser k-mesh that both codes took, VASP's gap with the supercell's PAW files differs from our DFT code's in HSE06 by +0.018 eV (+1.3%), and in DD-RSH-CAM by +0.088 eV (+6.0%). The conduction-band bottom is set by our DFT code's gap, so depths below it from VASP's cells would change by as much against VASP's own.", "DD-RSH-CAM's share of exact exchange comes from the electronic permittivity in r²SCAN, and wasn't made self-consistent. Fitted to the screening in the random-phase approximation on r²SCAN's bands, its inverse range is 1.16 Å⁻¹.", "The search can still miss a lower structure. In 91 settled defects of a random sample, twelve further random starting structures at each charge that they held lowered the least energy at some Fermi level by over 0.1 eV in 11, in r²SCAN's first supercell. The median of those falls was 0.4 eV (17% of the gap), and the largest 1.9 eV. Counting unstable charges too, 27 of 424 states fell by over 0.1 eV. This record's search had one more round than was tested there, and how often that still misses a structure wasn't measured.", "To scale any error here, 0.1 eV is 7% of this crystal's gap in HSE06. The tests and other runs of ours that the methods' notes cite mostly used earlier builds of the programs."], "on r²SCAN+rVV10": ["Aligned by the mean electrostatic potential, HSE06's valence-band top lies 0.26 eV below r²SCAN+rVV10's, and its conduction-band bottom 0.04 eV above r²SCAN+rVV10's, whose gap is 1.13 eV with the supercell's settings. Unless it is said below, a deep level stays put while those edges move, so its depth changes by that edge's shift.", "With r²SCAN+rVV10, VASP also relaxed the states that are stable or nearly so in a larger supercell, of 96 atoms whose images lie 14.8 Å apart, and corrected them likewise. That changed their energies by −0.03 eV at +2, −0.06 eV at +1 and −0.06 eV at 0. In that cell they and the perfect crystal were last relaxed with four k-points in place of one, which by itself changed their energies by up to 0.04 eV. The results include those changes, while the structures and the relaxation that follows a capture are the first cell's. Any other charge takes the change of the nearest one that was repeated. Counting from the valence-band top, the first cell alone gave (+2/+1) at 0.26 eV; (+1/0) at 0.77 eV.", "At a charge of +2, it has 4 Al at 2.80 to 2.84 Å and 6 Sb at 2.98 to 3.02 Å. At a charge of +1, with one unpaired electron and 44% of the atoms' spin on one Zn, it has 4 Al at 2.81 to 2.84 Å and 6 Sb at 3.01 Å. At a charge of 0, it has 4 Al at 2.82 Å and 6 Sb at 3.00 to 3.04 Å.", "At a charge of 0 the defect can capture a hole from the valence-band top, which frees 0.77 eV. The atoms then move, by 1.0 amu^½ Å in mass-weighted distance, and give 0.05 eV to phonons, so the emission peaks at 0.72 eV. Of that relaxation, 0.02 eV is the correction for the cell's size, mostly for the ions' polarisation beyond it. The motion and its forces are only those within the cell. They relax too little within the cell for the phonons' energy to be told from noise, but by a classical estimate the band is 0.12 eV wide at half its height at 300 K. As it came, that energy is 31 meV, for a Huang–Rhys factor of 1.7, which is only for information. The two states' parabolas cross 2.5 eV up, which is the classical barrier to capture without light. Any error in HSE06's gap passes into these energies. With so little relaxation the barrier can't be told from noise either. In our tests of an earlier version of this method in GaN, emission peaks were 0.15 to 0.9 eV too low, or 4 to 26% of its gap.", "The level (+2/+1) lies inside r²SCAN's own valence band, and would leave the gap if it moved with that edge to HSE06's.", "The chemical potentials rest on energies at 0 K in r²SCAN+rVV10, by our DFT code, of the elements, the host and any competing phases, each relaxed within its symmetry and searched for lower magnetic states in small cells. Those phases were picked from lists of known and predicted crystals by earlier calculations and learned potentials' estimates, so one may have been missed. Unmeasured cells that seem to be only the host with a little of the guest weren't counted."], "on HSE06": ["Our DFT code then relaxed the perfect cell and three of the defect's structures in HSE06, on the same lattice but without dispersion forces. The perfect cell's atoms moved by up to 0.01 Å, which gained 0.00 eV, and the defect's structures were given the same moves beforehand. The valence-band top and the gap of 1.42 eV are HSE06's by our DFT code for the crystal's own cell, whose atoms were relaxed likewise, but on a k-mesh and with its symmetry kept. That hardly changed the gap.", "At each structure's end our DFT code searched for a lower electronic state, with the net spin free. The atoms were held in that search, so it can miss a state that is lower only once they have moved. For the states that count it found none more than 0.03 eV lower.", "With r²SCAN+rVV10, VASP also relaxed the states that are stable or nearly so in a larger supercell, of 96 atoms whose images lie 14.8 Å apart, and corrected them likewise. That changed their energies by −0.03 eV at +2, −0.06 eV at +1 and −0.06 eV at 0. In that cell they and the perfect crystal were last relaxed with four k-points in place of one, which by itself changed their energies by up to 0.04 eV. HSE06 wasn't run in that cell, and its energies at those charges are given the same changes. Any other charge takes the change of the nearest one that was repeated.", "As the Fermi level rises through the gap, the defect's charge goes from +2 to +1, then 0. (+2/+1) lies 0.20 eV above the valence-band top and 1.22 eV below the conduction-band bottom. (+1/0) lies 0.74 eV above the valence-band top and 0.69 eV below the conduction-band bottom. No negative state was found to be stable in the gap.", "Counting from the valence-band top, the study from r²SCAN+rVV10's energies, in the same gap, has (+2/+1) at 0.24 eV; (+1/0) at 0.77 eV.", "At a charge of +2, it has 4 Al at 2.79 to 2.84 Å and 6 Sb at 2.98 to 3.02 Å. At a charge of +1, with one unpaired electron, it has 4 Al at 2.80 to 2.83 Å and 6 Sb at 3.01 Å. At a charge of 0, it has 4 Al at 2.82 Å and 6 Sb at 3.00 to 3.04 Å.", "The defect's own relaxation in HSE06 gained 0.00 eV at +2, 0.00 eV at +1 and 0.00 eV at 0.", "At a charge of 0 the defect can capture a hole from the valence-band top, which frees 0.74 eV. The atoms then move, by 1.0 amu^½ Å in mass-weighted distance, and give 0.05 eV to phonons, so the emission peaks at 0.68 eV. Of that relaxation, 0.03 eV is the correction for the cell's size, mostly for the ions' polarisation beyond it. The motion and its forces are only those within the cell. They relax too little within the cell for the phonons' energy to be told from noise, but by a classical estimate the band is 0.12 eV wide at half its height at 300 K. As it came, that energy is 35 meV, for a Huang–Rhys factor of 1.5, which is only for information. The two states' parabolas cross 2.2 eV up, which is the classical barrier to capture without light. Any error in HSE06's gap passes into these energies. With so little relaxation the barrier can't be told from noise either. This hybrid's light, as it's calculated here, wasn't checked against measurement."], "on DD-RSH-CAM": ["Our DFT code then relaxed the perfect cell and three of the defect's structures in DD-RSH-CAM, on the same lattice but without dispersion forces. The perfect cell's atoms hardly moved. The valence-band top and the gap of 1.47 eV are DD-RSH-CAM's by our DFT code for the crystal's own cell, whose atoms were relaxed likewise, but on a k-mesh and with its symmetry kept. That hardly changed the gap. DD-RSH-CAM's share of exact exchange falls from 100% at short range to 10% at long range, which is the inverse of the crystal's electronic permittivity, and is half way between at 0.4 Å.", "At each structure's end our DFT code searched for a lower electronic state, with the net spin free. The atoms were held in that search, so it can miss a state that is lower only once they have moved. For the states that count it found none more than 0.03 eV lower.", "With r²SCAN+rVV10, VASP also relaxed the states that are stable or nearly so in a larger supercell, of 96 atoms whose images lie 14.8 Å apart, and corrected them likewise. That changed their energies by −0.03 eV at +2, −0.06 eV at +1 and −0.06 eV at 0. In that cell they and the perfect crystal were last relaxed with four k-points in place of one, which by itself changed their energies by up to 0.04 eV. DD-RSH-CAM wasn't run in that cell, and its energies at those charges are given the same changes. Any other charge takes the change of the nearest one that was repeated.", "As the Fermi level rises through the gap, the defect's charge goes from +2 to +1, then 0. (+2/+1) lies 0.30 eV above the valence-band top and 1.17 eV below the conduction-band bottom. (+1/0) lies 0.81 eV above the valence-band top and 0.66 eV below the conduction-band bottom. No negative state was found to be stable in the gap.", "Counting from the valence-band top, the study from r²SCAN+rVV10's energies, in HSE06's gap of 1.4 eV, has (+2/+1) at 0.24 eV; (+1/0) at 0.77 eV. That puts (+2/+1) 1.19 eV and (+1/0) 0.66 eV below HSE06's conduction-band bottom.", "At a charge of +2, it has 4 Al at 2.81 to 2.85 Å and 6 Sb at 2.99 to 3.03 Å. At a charge of +1, with one unpaired electron, it has 4 Al at 2.82 to 2.85 Å and 6 Sb at 3.02 Å. At a charge of 0, it has 4 Al at 2.84 Å and 6 Sb at 3.01 to 3.04 Å.", "The defect's own relaxation in DD-RSH-CAM gained 0.01 eV at +2, 0.01 eV at +1 and 0.01 eV at 0.", "At a charge of 0 the defect can capture a hole from the valence-band top, which frees 0.81 eV. The atoms then move, by 0.9 amu^½ Å in mass-weighted distance, and give 0.05 eV to phonons, so the emission peaks at 0.76 eV. Of that relaxation, 0.03 eV is the correction for the cell's size, mostly for the ions' polarisation beyond it. The motion and its forces are only those within the cell. They relax too little within the cell for the phonons' energy to be told from noise, but by a classical estimate the band is 0.12 eV wide at half its height at 300 K. As it came, that energy is 36 meV, for a Huang–Rhys factor of 1.4, which is only for information. The two states' parabolas cross 2.9 eV up, which is the classical barrier to capture without light. Any error in DD-RSH-CAM's gap passes into these energies. With so little relaxation the barrier can't be told from noise either. This hybrid's light, as it's calculated here, wasn't checked against measurement."]}, "run_times": ["HSE06 single point, with a search for lower states, in our DFT code, 2 runs (48 to 49 atoms): 87 to 298 s each on 8 vCPUs (AMD EPYC, Intel Xeon).", "HSE06 relaxation, with a search for lower states, in our DFT code (48 atoms): 15 s on one H200.", "HSE06 band edges of the host in our DFT code (8 atoms): 7 s on 16 vCPUs (AMD EPYC).", "HSE06 relaxation of the host's own cell in our DFT code (8 atoms): 12 s on 8 vCPUs (Intel Xeon).", "HSE06 band edges of the host in our DFT code (8 atoms): 7 s on 8 vCPUs (AMD EPYC).", "HSE06 relaxation, with a search for lower states, in our DFT code, 3 runs (49 atoms): 122 to 273 s each on 8 vCPUs (AMD EPYC, Intel Xeon).", "DD-RSH-CAM single point, with a search for lower states, in our DFT code, 2 runs (48 to 49 atoms): 124 to 342 s each on 8 vCPUs (AMD EPYC, Intel Xeon).", "DD-RSH-CAM relaxation, with a search for lower states, in our DFT code, 4 runs (48 to 49 atoms): 78 to 549 s each on 8 vCPUs (AMD EPYC, Intel Xeon).", "DD-RSH-CAM band edges of the host in our DFT code (8 atoms): 8 s on 16 vCPUs (AMD EPYC).", "DD-RSH-CAM relaxation of the host's own cell in our DFT code (8 atoms): 22 s on 8 vCPUs (Intel Xeon).", "DD-RSH-CAM band edges of the host in our DFT code (8 atoms): 44 s on 8 vCPUs (Intel Xeon).", "HSE06 single point of a reference in our DFT code (2 atoms): 15 s on 8 vCPUs (AMD EPYC).", "r²SCAN+rVV10 single point, with a search for lower states, in our DFT code, 4 runs (48 to 49 atoms): 50 to 95 s each on 8 vCPUs (Intel Xeon).", "r²SCAN+rVV10 single point of a reference in our DFT code (2 atoms): 4 s on 8 vCPUs (AMD EPYC).", "G₀W₀ of the host in our DFT code (8 atoms): 25 s on 16 vCPUs (Intel Xeon).", "G₀W₀ of a doped supercell in our DFT code, 2 runs (49 atoms): 47 to 137 s each on 16 vCPUs (AMD EPYC, Intel Xeon)."]}